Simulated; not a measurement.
{"formula": "C12H23Al2NO", "space_group": "P-1", "property": "spin–orbit splittings at the band edges", "method": {"name": "r²SCAN with spin–orbit coupling", "program": "dft", "known_error": "In our tests on 11 semiconductors with no atom heavier than tellurium, r²SCAN's split-off energies were typically 5% under the measured ones (in Carrier and Wei, arXiv:cond-mat/0403409), while its gaps are usually too narrow, and its spin splittings have had only one test against measurement (Sakano et al., arXiv:1205.3005)."}, "notes": ["The bands, and so the gap, were made self-consistent with spin–orbit coupling, with no atom moved.", "The crystal has an inversion, which with time reversal keeps every level twofold, so no band's spins are split.", "Coordinates of k are in the reciprocal axes of the conventional cell.", "The remaining notes are on the crystal's structure and ground state.", "In a crystal of molecules, the gap in r²SCAN+rVV10 was typically 35 to 45% narrower than by G₀W₀ in our tests."], "structure": {"cell": {"a": 7.2, "b": 9.988, "c": 10.264, "alpha": 103.51, "beta": 96.16, "gamma": 97.33}, "sites": [["N", "2i", 0.0787, 0.4221, 0.3971], ["H", "2i", 0.0651, 0.2276, 0.5386], ["H", "2i", 0.0498, 0.5112, 0.1315], ["H", "2i", 0.1039, 0.4703, 0.3218], ["H", "2i", 0.131, 0.0891, 0.8965], ["H", "2i", 0.1338, 0.1755, 0.7658], ["H", "2i", 0.1598, -0.0067, 0.4691], ["H", "2i", 0.2365, 0.2656, 0.9312], ["H", "2i", 0.1837, 0.7129, 0.8431], ["H", "2i", 0.219, 0.4097, 0.7451], ["H", "2i", 0.2308, 0.3209, 0.1766], ["H", "2i", 0.2106, 0.8934, 0.9112], ["H", "2i", 0.2691, 0.5936, 0.2318], ["H", "2i", 0.2519, 0.7522, 0.437], ["H", "2i", 0.2983, 0.8213, 0.6139], ["H", "2i", 0.2597, 0.5193, 0.058], ["H", "2i", 0.3256, 0.0875, 0.1087], ["H", "2i", 0.4047, 0.5507, 0.779], ["H", "2i", 0.4043, 0.4025, 0.6466], ["H", "2i", 0.3939, 0.7989, 0.9465], ["H", "2i", 0.4346, 0.0468, 0.7919], ["H", "2i", 0.4609, 0.7292, 0.5299], ["H", "2i", 0.4553, 0.0768, 0.6277], ["H", "2i", 0.4914, 0.2205, 0.774], ["Al", "2i", 0.1303, 0.7554, 0.092], ["Al", "2i", 0.1854, 0.561, 0.5698], ["C", "2i", 0.1164, 0.1888, 0.8727], ["C", "2i", 0.1215, 0.1972, 0.4443], ["C", "2i", 0.1392, 0.2897, 0.3613], ["C", "2i", 0.1747, 0.0663, 0.4063], ["C", "2i", 0.1835, 0.5782, 0.133], ["C", "2i", 0.2157, 0.2496, 0.2413], ["C", "2i", 0.2462, 0.0287, 0.2855], ["C", "2i", 0.2401, 0.796, 0.9343], ["C", "2i", 0.2691, 0.1191, 0.2028], ["C", "2i", 0.3134, 0.472, 0.6972], ["C", "2i", 0.3095, 0.7314, 0.532], ["C", "2i", 0.4927, 0.8878, 0.2643], ["O", "2i", 0.2913, 0.8933, 0.245]], "relaxed_in": "r²SCAN+rVV10", "starting_structure": "a measured one from the Crystallography Open Database"}, "values": {"r²SCAN_gap_without_the_coupling_eV": 4.2, "r²SCAN_gap_with_the_coupling_eV": 4.2, "valence_top_at": "near k = (0.08, 0.17, −0.08)", "conduction_bottom_at": "zone-boundary point k = (0, 0.5, 0)", "valence_spin_splitting_meV": 0, "valence_spin_splitting_coefficient_α_eV_Å": 0, "conduction_spin_splitting_meV": 0, "conduction_spin_splitting_coefficient_α_eV_Å": 0}, "ground_state": {"method": "r²SCAN+rVV10", "program": "dft", "energy_above_hull_meV_per_atom": 229, "magnetic_order": "none"}, "notes_on_the_results": {"notes": ["Without the coupling, neither edge is a threefold level that lies clear of the other bands, so no split-off energy is given.", "The remaining notes are on the crystal's structure and ground state.", "Its volume ends 7% smaller than in the measured structure from which it began. The calculation leaves out thermal and zero-point expansion."]}, "run_times": {"this_property": ["r²SCAN single point, 2 runs (78 atoms): 21 s (18 k-points) and 26 s (60 k-points) on 16 vCPUs (Intel Xeon).", "r²SCAN single point with band energies, 2 runs (78 atoms, 18 k-points): 41 s (bands at 39 k-points) and 50 s (bands at 77 k-points) on 16 vCPUs (Intel Xeon).", "r²SCAN+SOC single point with band energies (78 atoms, 18 k-points, with a search for the band edges over many further k-points): 53 s on 16 vCPUs (Intel Xeon).", "Together these used 51 vCPU-minutes."]}}